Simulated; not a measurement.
{"formula": "La3CoTe", "space_group": "P6_3/m", "property": "magnetic ordering temperature, exchange couplings and magnons", "method": {"name": "r²SCAN linear response, with a classical Monte Carlo", "program": "The DFT code and UppASD 6.0.2"}, "notes": ["These values belong to the calculated collinear order, which may well not be the real one, and another order would have others.", "The spins are turned slightly, with all the electrons free to relax, and the energy is mapped on E = −Σ J e·e over pairs of unit vectors, so a positive J favours parallel spins.", "The Curie–Weiss temperature is much rougher than an ordering temperature, and can have the wrong sign where couplings compete.", "A coupling's neighbours are the number of such pairs that an atom of its first site has, on average.", "The values leave out spin–orbit coupling.", "The remaining notes are on the crystal's structure and ground state.", "r²SCAN+rVV10 can give a metal moments that are too large, or that the real one lacks, and can choose the wrong order."], "caution": "The crystal's structure or ground state is in some doubt; see the notes after the results.", "values": {"curie_temperature_K": 655, "mean_field_temperature_K": 1190, "curie_weiss_temperature_K": 1190, "model_keeps_the_order": true, "magnon_bandwidth_meV": 378, "spin_wave_stiffness_meV_Å2": 668, "exchange_stiffness_pJ_per_m": 5.2, "mean_spins_with_what_they_induce_μB": {"Co": 2.76}, "chief_couplings": [{"pair": "Co–Co", "distance_Å": 2.31, "neighbours": 2, "J_meV": 113.2}, {"pair": "Co–Co", "distance_Å": 4.62, "neighbours": 2, "J_meV": 9.6}, {"pair": "Co–Co", "distance_Å": 6.92, "neighbours": 2, "J_meV": 5.1}, {"pair": "Co–Co", "distance_Å": 8.47, "neighbours": 6, "J_meV": 1.7}, {"pair": "Co–Co", "distance_Å": 8.78, "neighbours": 6, "J_meV": 2.0}, {"pair": "Co–Co", "distance_Å": 8.78, "neighbours": 6, "J_meV": 1.3}]}, "structure": {"cell": {"a": 8.466, "c": 4.616}, "sites": [["La", "6h", 0.3549, 0.0745, 0.25], ["Co", "2a", 0, 0, 0.25], ["Te", "2c", "1/3", "2/3", 0.25]], "relaxed_in": "r²SCAN+rVV10", "starting_structure": "a calculated one from the Alexandria database"}, "ground_state": {"method": "r²SCAN+rVV10", "program": "dft", "energy_above_hull_meV_per_atom": 50, "magnetic_order": "ferromagnetic"}, "notes_on_the_results": {"notes": ["In this calculation it is a metal. The moments on La (0.45 μB) and Te (0.17 μB) count as induced, and not as spins. Induced moments are by Hirshfeld's partitioning.", "All of one atom's couplings add up to: Co +307 meV. The model fades them out between 12 and 24 Å, and each sum is of the faded ones, though the chief couplings are given whole.", "In the model this order is stable against every small turn, so no spiral, canting or other order lies lower.", "The magnons are from linear spin-wave theory without anisotropy. Their stiffness is the geometric mean of three principal values that run from 490 to 1200 meV Å². The higher magnons would be broadened by the electrons' spin flips.", "The response is on a k-mesh of 324 points, with a smearing of 0.1 eV.", "A metal's distant couplings converge slowly. In our test on 142 metals of up to 16 atoms, by the force theorem, a k-mesh 1.5 times as fine, with the couplings faded out by 36 Å, changed the mean-field temperature by a median 1%. It changed those stiffnesses and magnon speeds that we would give as values by a median 3%, and one in ten by over 14%, and it reversed the order's stability against small turns in 9 of the metals.", "The remaining notes are on the crystal's structure and ground state.", "The crystal's relaxation moved far from the starting structure.", "The crystal's relaxation began in space group P2_1/m with 10 atoms in the primitive cell, and ended within 0.03 Å of the higher symmetry of space group P6_3/m.", "The crystal lies 50 meV per atom above another structure of this formula, one built by analogy with a form of La₃CoSb, in space group Pnma."]}, "run_times": {"this_property": ["r²SCAN single point (10 atoms, 48 k-points, spin-polarised, light settings): 13 s on 4 vCPUs (AMD EPYC).", "r²SCAN single point with exchange couplings (10 atoms, 324 k-points, spin-polarised): 11 min on 16 vCPUs (Intel Xeon).", "UppASD, classical Heisenberg Monte Carlo temperature scan with the model's ground state and spin waves (2 spins and 410 couplings per cell, supercells of some thousands of spins): 4.4 min on 2 vCPUs (AMD EPYC).", "Together these used 3.1 vCPU-hours."]}}